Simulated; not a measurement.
{"formula": "NaGdMgWO6", "space_group": "P2_1", "property": "Mössbauer parameters", "of": {"nucleus": "155Gd"}, "method": {"name": "r²SCAN", "program": "dft", "known_error": "In our tests its isomer shifts missed 17 measured ones by 0.02 mm/s on average, of a range of 0.7."}, "notes": ["The parameters are for atoms at rest. Velocities are for the γ ray of 86.5 keV. The coupling is eQVzz, for the ground level's tabulated quadrupole moment Q of +1270 mb (Stone, IAEA, INDC(NDS)-0833, 2021).", "The isomer shift is against a source in SmPd₃, from the density at the nucleus by a straight line that is fitted to the measured shifts of 17 sites. Thirteen of those sites are in closely related silicides, and none is in an oxide. In our tests on three metals, Vzz was 0.4 to 1.6 times the measured one.", "Spin–orbit coupling is left out, which can move the gradients at and beside Gd and W. In our tests it moved some heavy elements' by next to nothing, and Bi's in Bi₂Se₃ by over half.", "The gradients are those of the magnetic state, whose order, uneven filling of the orbitals or slight distortion can give a site a gradient or an asymmetry that the structure's symmetry forbids.", "The remaining notes are on the crystal's structure and ground state.", "In a wide-gap oxide of Ti, V, Nb, Ta, Mo or W, the gap in r²SCAN is typically 0 to 15% below the measured edge of absorption, by our tests.", "r²SCAN can choose the wrong magnetic order, or give one to a crystal that really has none."], "structure": {"cell": {"a": 5.378, "b": 5.506, "c": 7.813, "beta": 90.31}, "sites": [["Na", "2a", 0.2467, 0, 0.001], ["Gd", "2a", 0.2618, 0.0876, 0.5005], ["Mg", "2a", 0.2504, 0.5377, 0.7537], ["W", "2a", 0.2409, 0.5318, 0.2348], ["O", "2a", 0.0465, 0.217, 0.7784], ["O", "2a", 0.0699, 0.2359, 0.2174], ["O", "2a", 0.1552, 0.5037, 0.4949], ["O", "2a", 0.3272, 0.5586, 0.011], ["O", "2a", 0.4466, 0.8073, 0.3087], ["O", "2a", 0.4699, 0.8311, 0.6914]], "relaxed_in": "r²SCAN", "starting_structure": "a calculated one from the Open Quantum Materials Database"}, "values": {"sites": {"Gd": {"isomer_shift_mm_per_s": 0.57, "quadrupole_coupling_mm_per_s": -5.05, "Vzz_1e21_V_per_m2": -11.5, "asymmetry": 0.09, "Vzz_axis": "at 54° to its shortest bond (to O)"}}}, "ground_state": {"method": "r²SCAN", "program": "dft", "energy_above_hull_meV_per_atom": 0, "magnetic_order": "antiferromagnetic"}, "notes_on_the_results": {"notes": ["No hyperfine field is given, since in our tests at Eu and Gd its contact part was 3 to 8 times the whole measured field."]}, "run_times": {"this_property": ["r²SCAN single point with electric field gradients (20 atoms, 168 k-points, spin-polarised): 90 s on 16 vCPUs (AMD EPYC)."]}}